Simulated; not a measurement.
{"formula": "NiCr2V3(PO4)6", "space_group": "P1", "property": "relaxed structure and formation energy", "method": {"name": "r²SCAN+U (U = 2.4 eV on Ni, 1 eV on Cr and 1 eV on V)", "program": "dft", "known_error": "On oxides and halides with a U in our tests, it missed measured formation enthalpies by 0.03 eV per atom and volumes by 1% on average. Its competing phases and elements may have used any of our builds. Put on one zero, their energies agreed within 0.13 meV per atom in nine of ten, but about one magnetic run in fifty ended in another state."}, "notes": ["A learned potential took the relaxation's first steps, and DFT finished it. No distortion of lower symmetry was looked for, except any that an order of spins or orbitals brings, so the crystal may be unstable against one.", "The hull is built from a list of measured and predicted phases of these elements, in the same method. Most of those were relaxed by a learned potential and then loosely by DFT, which in a few left the potential's cell as it was.", "The energies of the metals with a U, and of O₂, F₂ and Cl₂, each have a shift that is fitted to measured formation enthalpies.", "A label such as Cr1 counts that element's sites, in the structure's order.", "The formation energy is relative to Ni's fitted energy, Cr's fitted energy, V's fitted energy, black P (measured enthalpies usually start from red P or else from white P, which lies higher) and O₂'s fitted energy.", "In our tests on oxides, the gap in r²SCAN with a U missed measured ones by 0.5 eV on average, and was about as often too wide as too narrow.", "r²SCAN+U can choose the wrong magnetic order, or give one to a crystal that really has none.", "With a U, an order of the d orbitals can distort a crystal far more than it really does."], "caution": "Some of these results are doubtful; see the notes after them.", "structure": {"cell": {"a": 8.264, "b": 8.266, "c": 8.273, "alpha": 62.32, "beta": 62.14, "gamma": 62.16}, "sites": [["Ni", "1a", 0, 0, 0], ["Cr", "1a", 0.1427, 0.1428, 0.1423], ["Cr", "1a", 0.6409, 0.6389, 0.6417], ["V", "1a", 0.2819, 0.2854, 0.2822], ["V", "1a", 0.4968, 0.4951, 0.4983], ["V", "1a", 0.7828, 0.7819, 0.7875], ["P", "1a", 0.0957, 0.6899, 0.3907], ["P", "1a", 0.1887, 0.5972, 0.8915], ["P", "1a", 0.391, 0.0951, 0.6904], ["P", "1a", 0.598, 0.8913, 0.1914], ["P", "1a", 0.6887, 0.3885, 0.096], ["P", "1a", 0.893, 0.189, 0.5987], ["O", "1a", 0.0336, 0.6378, 0.8169], ["O", "1a", 0.0468, 0.2056, 0.3908], ["O", "1a", 0.089, 0.8921, 0.2443], ["O", "1a", 0.1406, 0.5363, 0.3129], ["O", "1a", 0.1624, 0.7491, 0.9578], ["O", "1a", 0.2031, 0.3906, 0.0432], ["O", "1a", 0.2441, 0.088, 0.8934], ["O", "1a", 0.2542, 0.6345, 0.4734], ["O", "1a", 0.3185, 0.138, 0.5356], ["O", "1a", 0.3917, 0.045, 0.2036], ["O", "1a", 0.3967, 0.5709, 0.7332], ["O", "1a", 0.4736, 0.2537, 0.6371], ["O", "1a", 0.5344, 0.3133, 0.1383], ["O", "1a", 0.5481, 0.891, 0.7043], ["O", "1a", 0.5708, 0.7325, 0.398], ["O", "1a", 0.633, 0.4717, 0.2544], ["O", "1a", 0.6417, 0.8145, 0.0364], ["O", "1a", 0.7001, 0.5438, 0.893], ["O", "1a", 0.734, 0.3971, 0.5708], ["O", "1a", 0.75, 0.9565, 0.1666], ["O", "1a", 0.8198, 0.0342, 0.6393], ["O", "1a", 0.8918, 0.2421, 0.0898], ["O", "1a", 0.8927, 0.6994, 0.5476], ["O", "1a", 0.9588, 0.1659, 0.7494]], "relaxed_in": "r²SCAN+U (U = 2.4 eV on Ni, 1 eV on Cr and 1 eV on V)", "before_relaxation": {"source": "a calculated one from the Materials Project", "space_group": "R3", "cell": {"a": 8.605, "c": 20.548}, "sites": [["Ni", "3a", 0, 0, 0], ["Cr", "3a", 0, 0, 0.1424], ["Cr", "3a", 0, 0, 0.6427], ["V", "3a", 0, 0, 0.2867], ["V", "3a", 0, 0, 0.4988], ["V", "3a", 0, 0, 0.7877], ["P", "9b", 0.0017, 0.2958, 0.894], ["P", "9b", 0.0388, 0.6673, 0.0608], ["O", "9b", 0.0052, 0.2082, 0.9562], ["O", "9b", 0.0083, 0.1759, 0.5656], ["O", "9b", 0.0157, 0.8169, 0.4551], ["O", "9b", 0.0189, 0.8343, 0.0735], ["O", "9b", 0.1393, 0.6731, 0.9999], ["O", "9b", 0.1407, 0.4689, 0.499], ["O", "9b", 0.1682, 0.6819, 0.3861], ["O", "9b", 0.1691, 0.4884, 0.8825]]}}, "values": {"formation_energy_eV_per_atom": -2.384, "energy_above_hull_meV_per_atom": 69, "band_gap_eV": 0.51, "gap_is_direct": false, "least_direct_gap_eV": 0.52, "density_g_per_cm3": 3.51, "volume_Å3_per_atom": 11.65, "magnetic_order": "ferrimagnetic", "kind_of_order_is_decided_in_this_method": false, "net_moment_μB_per_formula_unit": 1.0, "dimensions_of_bonding": 3, "is_polar": true, "nearest_neighbours_Å": {"P–O": 1.48, "V–O": 1.83, "Ni–O": 1.96, "Cr–O": 2.01}, "neighbours": {"Ni": "6 O at 1.96 to 2.13 Å [NiO₆ octahedron, angles 76 to 104°]", "Cr1": "6 O at 2.01 to 2.05 Å [CrO₆ octahedron, angles 77 to 102°]", "Cr2": "6 O at 2.04 to 2.08 Å [CrO₆ octahedron, angles 74 to 106°]", "V1 and V3": "6 O at 1.91 to 2.06 Å [VO₆ octahedron, angles 77 to 100°]", "V2": "6 O at 1.83 to 2.01 Å [VO₆ octahedron, angles 76 to 101°]", "P1, P2, P3, P4, P5 and P6": "4 O at 1.48 to 1.59 Å", "O1, O4, O8, O9, O12, O13, O16, O17 and O21": "1 P at 1.49 to 1.55 Å and 1 V at 1.83 to 1.96 Å (P–O–V 151 to 153°)", "O2, O6, O10, O11, O14, O15, O18, O19 and O23": "1 P at 1.56 to 1.59 Å, 1 V at 2.00 to 2.06 Å and 1 Cr at 2.03 to 2.08 Å", "O3, O7 and O22": "1 P at 1.54 Å, 1 Cr at 2.01 to 2.02 Å and 1 Ni at 2.11 to 2.13 Å", "O5, O20 and O24": "1 P at 1.48 Å and 1 Ni at 1.96 to 1.97 Å (P–O–Ni 145 to 147°)"}, "shortest_distances_of_other_pairs_Å": {"Cr–V": 2.8, "Ni–Cr": 2.84}, "lowest_mixture_of_other_formulas": [{"formula": "VPO4", "space_group": "Cmcm", "share_of_atoms": 0.333, "formation_energy_eV_per_atom": -2.574, "structure_is_from": "the Materials Project"}, {"formula": "CrPO4", "space_group": "Imma", "share_of_atoms": 0.25, "formation_energy_eV_per_atom": -2.47, "structure_is_from": "the Materials Project"}, {"formula": "Ni(VO)2(PO4)2", "space_group": "P2_1/c", "share_of_atoms": 0.208, "formation_energy_eV_per_atom": -2.372, "structure_is_from": "the Materials Project"}, {"formula": "Cr2P4O13", "space_group": "P2_1/c", "share_of_atoms": 0.132, "formation_energy_eV_per_atom": -2.445, "structure_is_from": "the Materials Project"}, {"formula": "Ni2P2O7", "space_group": "P2_1/c", "share_of_atoms": 0.076, "formation_energy_eV_per_atom": -2.1, "structure_is_from": "the Materials Project"}], "energy_above_that_mixture_meV_per_atom": 69}, "notes_on_the_results": {"notes": ["The crystal's structure is within 0.1 Å of space group R3.", "The crystal's relaxation began in space group R3 with 36 atoms in the primitive cell, and didn't keep that symmetry.", "Through its 6 O, Ni shares a face with 1 Cr, and corners with 6 P. Through its 6 O, Cr1 shares faces with 1 Ni and 1 V, and corners with 6 P. Through its 6 O, Cr2 shares faces with 2 V, and corners with 6 P. Through its 6 O, each V shares a face with 1 Cr, and corners with 6 P. Through its 4 O, each P shares corners with 1 Ni, 2 Cr and 3 V.", "No other structure of this formula was found to lie lower.", "The magnetic order is undecided, since the lowest states are too close to rank with confidence.", "Occupations of the d shells' natural orbitals, out of 1 for each spin, with U = 1 eV on Cr and 2.4 eV on Ni and 1 eV on V: Ni, majority 1.00 × 3, 0.99 × 2 and minority 1.00 × 3, 0.12 × 2; Cr1, majority 0.98, 0.97 × 2, 0.27 × 2 and minority 0.21 × 2, 0.09, 0.08 × 2; Cr2, majority 0.98, 0.97 × 2, 0.28 × 2 and minority 0.21 × 2, 0.08, 0.07 × 2; V1, majority 0.98, 0.97, 0.24, 0.21, 0.14 and minority 0.21, 0.19, 0.10, 0.08, 0.07. Other sites are left out.", "The electrons with a U may settle in several states, and this is the lowest that a search found in this cell. The orbitals with a U have less symmetry than the starting structure, and the atoms were free to follow.", "The band gap is indirect, from the zone-boundary point k = (0.5, 0, 0.5) to the zone-boundary point k = (0.5, 0.5, 0.5). Both edges of the gap belong to the minority spin. The least direct gap within one spin lies at a point near k = (0.28, 0.09, 0.36). Here k is in the reciprocal axes of the conventional cell."]}, "run_times": {"relaxation_and_ground_state": ["The learned potential PET-OMat, first guess at the structure, which DFT may not use (36 atoms): 15 s on 4 vCPUs (AMD EPYC).", "r²SCAN+U single point, 5 runs (36 atoms, 3×3×3 k-mesh, spin-polarised): 48 s to 7.0 min each on 16 vCPUs (AMD EPYC), summing to 21 min.", "r²SCAN+U search for the lowest filling of the orbitals, 3 runs (36 atoms, spin-polarised, light settings): from 73 s (8 k-points) to 24 min (9 k-points) on 4 vCPUs (AMD EPYC), summing to 32 min.", "r²SCAN+U single point, 63 runs: from 20 s (36 atoms, 3×3×3 k-mesh, spin-polarised, light settings) to 7.6 min (72 atoms, 96 k-points, spin-polarised) on 16 vCPUs (AMD EPYC), summing to 89 min.", "r²SCAN+U relaxation, 13 runs (spin-polarised): from 2.3 min (72 atoms, 24 k-points, 8 steps) to 9.9 min (72 atoms, 96 k-points, 2 steps) on 16 vCPUs (AMD EPYC), summing to 67 min.", "r²SCAN+U single point with band energies, 2 runs (36 atoms, 192 k-points, spin-polarised): 3.5 min (bands at 74 k-points) and 5.4 min (bands at 229 k-points) on 16 vCPUs (AMD EPYC).", "Together these used 52 vCPU-hours."]}}